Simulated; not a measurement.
{"material": "amorphous SiO₂/largely crystalline HfO₂ with an oxide layer of 50% Mg and 50% Sr, at 10.9×10¹⁴ cations/cm²", "family": "thinner and thicker dipole layers between amorphous silica and largely crystalline hafnia", "design": {"dopant": "Mg", "codopant": "Sr", "share": 50, "cations": 12}, "added_cations_1e14_per_cm2": {"Mg": 5.44, "Sr": 5.44}, "method": "Learned potentials made this structure. NEP89 quenched the two films, and PET-MAD relaxed them, and then, with every mass set to 25 u, melted the middle of the stack at 5000 K, held it at 3200 K for 4.5 ps, cooled it to 1400 K in 9 ps and then to 100 K, and relaxed it. r²SCAN at 500 eV (PAW, Γ point, dipole correction) then relaxed it for up to 12 steps, towards 0.12 eV/Å. Atoms tagged 0 stayed where the potentials put them, and those tagged 2 moved as one body. The undoped stacks' and crystalline oxides' values were calculated beforehand in the DFT code, with the same PAW files. A threshold shift is the vacuum step of a blank, which is the same stack with a layer of HfO₂, less this stack's. The blank's layer has as many cations as this one. What HSE06 adds to the blank is taken from a blank with eight. No cell was tested for whether bonds still join the silica to the hafnia.", "check_against_measurements": "At this dose the method failed its check. With La, Al and Y, mean shifts from the blank were 0.37 V off, where predicting no shift gives 0.29, though the three came out in the measured order. From the stack with no layer, which wasn't the check's zero, they were 0.20 V off. The measured values were interpolated or scaled from other doses, and the other elements and quantities are unchecked at this one. Measured with Mg alone, in other stacks: −0.2 V (Ritzenthaler et al., ICICDT 2015) and −0.5 V (Sato et al., VLSI Symposium 2008), both at unknown doses. Measured with Sr alone, in other stacks: the most negative of five caps of unknown dose (Kirsch et al., Applied Physics Letters, 2008), whose shifts were 0.25 to 0.6 V in size (Sivasubramani et al., VLSI Symposium 2007).", "limits": "There is no silicon channel, gate metal or fixed charge, and the layer was put at the interface by hand. The potentials have no explicit long-range electrostatics. PET-MAD's energies favour large dipoles more than r²SCAN's do, so it probably exaggerates differences between layers. The slab's free faces can set its gap. The melt's height is fixed by an assumed volume for each oxide, which the added thickness mostly repeats.", "note": "This is one small glass. Its step scatters from glass to glass by 0.6 to 1.2 V, depending on the layer, so only the mean of many is a prediction. A state's shares are as the DFT code divides it among the atoms, and another division would give other shares.", "zero_of_the_shifts": "The blank only adds HfO₂ to HfO₂, which should shift nothing, yet its vacuum step lies 0.41 ± 0.05 V from that of the stack with no layer, for an unknown cause. So the zero of these shifts is unsure by about that much, and those from the blank were mostly more negative than the measured ones.", "threshold_shift_of_all_cells_V": {"mean": -1.234, "standard_error": 0.091, "cells": 128, "mean_from_the_stack_with_no_layer": -0.824}, "r2SCAN": {"vacuum_step_hafnia_less_silica_eV": -1.425, "slab_gap_eV": 3.939, "highest_filled_state_shares": {"Si": 0.05, "O": 0.94, "Hf": 0.0, "Sr": 0.01, "Mg": 0.0}, "lowest_empty_state_shares": {"Si": 0.0, "O": 0.38, "Hf": 0.61, "Sr": 0.0, "Mg": 0.0}, "threshold_shift_V": -0.028, "largest_force_left_eV_per_angstrom": 0.086, "dopants": {"Mg": {"effective_coordination_number": 4.46, "oxygen_bond_angstrom": 2.03, "share_of_its_oxygens_on_Si": 0.54, "share_of_its_oxygens_on_Hf": 0.54}, "Sr": {"effective_coordination_number": 5.64, "oxygen_bond_angstrom": 2.59, "share_of_its_oxygens_on_Si": 0.75, "share_of_its_oxygens_on_Hf": 0.41}}, "Si_O_Si_bridges": 38, "oxygens_on_one_Si": 20, "O_O_bonds": 0}, "structure_from_the_learned_potentials": {"cell_angstrom": [10.5, 10.5, 30.0], "elements": "Si O O O O Si O Si O O O O O O O O Si O O O O Si Si O Si Si Si Si O O O O O O O O O Si O O O Si Si O O O Si O Si Si Si Si O O Si O O O O O O O Si Si O O Si Si O Si O O O O O O O Hf O O O O O O Hf Hf Hf Hf Hf Hf Hf O O Hf Hf Hf Hf Hf Hf Hf Hf Hf Hf O O O O O Hf O O O Hf O O Hf O O O O O O O O O O O O O Hf O O Hf O O O O O Hf O O O O O Sr Sr Sr O Mg O O Mg O Mg O Mg O O Mg Mg O Sr Sr O O O Sr O", "tags": "000001100110010111111111100010001000000110111110011101001001010011111110221112121112121112222121111112212212211121221112221222122211222211122112111111111111111111111111", "positions_angstrom": [[9.438, 1.567, 7.561], [3.667, 6.087, 7.72], [10.252, 8.343, 5.94], [7.912, 2.169, 7.714], [0.241, 3.894, 8.842], [10.477, 8.531, 12.303], [5.368, 4.256, 10.061], [0.986, 3.529, 7.469], [6.335, 0.138, 7.475], [5.308, 6.718, 9.863], [5.244, 2.438, 11.971], [3.45, 8.221, 9.244], [4.907, 9.695, 5.584], [8.903, 3.538, 10.311], [9.073, 8.654, 8.44], [9.554, 4.566, 13.447], [7.316, 6.392, 16.277], [3.839, 5.668, 14.612], [0.248, 5.251, 11.148], [1.953, 0.612, 14.857], [1.312, 9.074, 13.067], [5.316, 5.556, 11.024], [3.155, 5.17, 13.253], [7.38, 6.357, 14.68], [9.878, 4.807, 9.85], [6.342, 1.71, 7.831], [2.511, 9.424, 8.654], [1.383, 8.343, 6.144], [0.346, 2.077, 11.446], [2.467, 2.821, 7.591], [5.47, 8.047, 7.524], [5.261, 2.635, 7.014], [5.806, 2.981, 17.036], [9.355, 0.16, 6.78], [1.267, 4.969, 6.795], [10.402, 2.577, 6.705], [9.43, 6.233, 9.18], [3.481, 10.419, 5.995], [10.253, 1.352, 8.955], [2.17, 10.223, 9.949], [3.888, 5.637, 11.876], [2.72, 5.62, 6.474], [3.932, 2.149, 12.96], [6.506, 5.595, 12.085], [5.947, 1.754, 9.437], [3.816, 8.786, 18.695], [0.058, 5.563, 12.71], [7.583, 8.795, 6.195], [6.082, 9.27, 6.66], [4.968, 2.742, 10.337], [1.606, 9.538, 14.674], [9.161, 7.766, 9.784], [2.229, 6.995, 5.71], [8.499, 0.991, 10.977], [9.071, 9.065, 6.851], [2.196, 9.582, 5.425], [3.122, 0.942, 12.33], [1.453, 8.596, 7.75], [3.56, 4.339, 5.807], [7.864, 7.922, 10.648], [3.37, 10.364, 7.636], [10.499, 8.242, 10.706], [4.518, 7.212, 8.533], [3.714, 2.834, 6.494], [8.498, 1.204, 13.718], [6.942, 3.225, 14.692], [8.216, 0.292, 12.42], [7.19, 3.273, 16.27], [3.5, 2.308, 10.041], [9.628, 2.025, 10.408], [4.536, 1.758, 14.418], [3.457, 1.497, 5.564], [0.313, 9.737, 22.548], [3.818, 1.963, 22.756], [4.21, 6.369, 19.628], [9.859, 0.182, 18.582], [7.548, 3.358, 19.021], [7.316, 0.491, 24.137], [5.587, 3.67, 20.77], [7.312, 9.736, 22.55], [5.951, 10.483, 15.753], [3.782, 3.565, 18.821], [1.832, 5.736, 20.164], [5.564, 6.898, 24.568], [7.517, 4.68, 20.509], [3.816, 0.489, 24.136], [8.925, 1.752, 19.428], [7.393, 9.753, 20.43], [2.403, 7.314, 18.973], [2.064, 8.328, 23.033], [9.065, 3.081, 23.052], [9.063, 4.455, 24.522], [2.066, 1.641, 24.572], [8.96, 7.163, 19.105], [5.565, 8.328, 23.032], [0.259, 9.745, 20.246], [9.858, 3.872, 17.258], [5.598, 2.442, 19.005], [3.98, 0.324, 15.801], [3.633, 4.69, 20.455], [3.687, 9.847, 20.4], [7.314, 5.747, 24.147], [3.814, 5.748, 24.147], [5.579, 8.853, 20.838], [9.064, 6.896, 24.568], [5.563, 9.702, 24.5], [7.487, 8.676, 18.761], [2.062, 4.455, 24.521], [5.566, 3.079, 23.053], [4.424, 1.134, 19.949], [9.255, 5.789, 20.684], [2.035, 3.296, 20.896], [0.314, 5.747, 24.146], [10.018, 7.097, 13.011], [3.813, 4.487, 22.568], [0.315, 0.491, 24.136], [9.091, 0.505, 20.935], [5.84, 6.859, 16.815], [7.105, 6.199, 19.366], [0.314, 4.489, 22.566], [5.564, 4.456, 24.521], [7.315, 4.489, 22.566], [2.1, 8.502, 20.88], [0.315, 1.966, 22.757], [9.067, 9.7, 24.501], [2.063, 6.897, 24.566], [1.878, 0.379, 20.019], [3.815, 7.211, 22.751], [0.314, 7.21, 22.749], [9.065, 8.326, 23.033], [0.38, 8.104, 18.906], [9.118, 3.239, 20.959], [2.066, 3.08, 23.053], [9.066, 1.64, 24.574], [7.314, 7.21, 22.75], [7.317, 1.965, 22.758], [0.156, 2.935, 18.846], [10.133, 5.496, 18.347], [0.304, 4.468, 20.369], [5.568, 1.64, 24.575], [2.066, 9.702, 24.501], [8.58, 7.232, 16.91], [9.021, 8.453, 20.831], [3.81, 9.736, 22.548], [7.217, 7.84, 12.818], [3.397, 3.825, 16.364], [8.515, 9.89, 16.672], [7.838, 4.779, 16.657], [5.667, 7.516, 18.837], [8.498, 2.343, 16.742], [1.567, 5.606, 13.356], [3.999, 7.168, 15.908], [6.654, 10.312, 12.553], [7.54, 4.714, 13.542], [3.435, 1.398, 17.308], [2.577, 1.946, 19.156], [9.205, 9.486, 12.653], [0.331, 9.037, 15.509], [6.522, 1.241, 14.255], [1.997, 1.411, 10.753], [3.041, 3.508, 13.248], [0.437, 6.713, 15.902], [0.246, 2.319, 13.921], [2.551, 6.585, 17.139], [0.75, 3.94, 15.978], [3.098, 8.916, 15.232], [4.669, 10.228, 10.817], [7.032, 0.893, 19.257]]}, "structure_after_r2SCAN": {"cell_angstrom": [10.5, 10.5, 30.0], "elements": "Si O O O O Si O Si O O O O O O O O Si O O O O Si Si O Si Si Si Si O O O O O O O O O Si O O O Si Si O O O Si O Si Si Si Si O O Si O O O O O O O Si Si O O Si Si O Si O O O O O O O Hf O O O O O O Hf Hf Hf Hf Hf Hf Hf O O Hf Hf Hf Hf Hf Hf Hf Hf Hf Hf O O O O O Hf O O O Hf O O Hf O O O O O O O O O O O O O Hf O O Hf O O O O O Hf O O O O O Sr Sr Sr O Mg O O Mg O Mg O Mg O O Mg Mg O Sr Sr O O O Sr O", "tags": "000001100110010111111111100010001000000110111110011101001001010011111110221112121112121112222121111112212212211121221112221222122211222211122112111111111111111111111111", "positions_angstrom": [[9.438, 1.567, 7.561], [3.667, 6.087, 7.72], [10.252, 8.343, 5.94], [7.912, 2.169, 7.714], [0.241, 3.894, 8.842], [10.451, 8.478, 12.255], [5.428, 4.237, 9.99], [0.986, 3.529, 7.469], [6.335, 0.138, 7.475], [5.314, 6.716, 9.85], [5.241, 2.449, 11.944], [3.45, 8.221, 9.244], [4.907, 9.695, 5.584], [8.894, 3.536, 10.302], [9.073, 8.654, 8.44], [9.591, 4.511, 13.416], [7.345, 6.259, 16.162], [3.899, 5.579, 14.507], [0.272, 5.223, 11.116], [1.948, 0.504, 14.786], [1.304, 9.016, 12.982], [5.331, 5.521, 10.966], [3.159, 5.114, 13.172], [7.396, 6.267, 14.569], [9.872, 4.805, 9.837], [6.342, 1.71, 7.831], [2.511, 9.424, 8.654], [1.383, 8.343, 6.144], [0.337, 2.06, 11.431], [2.467, 2.821, 7.591], [5.47, 8.047, 7.524], [5.261, 2.635, 7.014], [5.853, 2.818, 16.882], [9.355, 0.16, 6.78], [1.267, 4.969, 6.795], [10.402, 2.577, 6.705], [9.43, 6.233, 9.18], [3.481, 10.419, 5.995], [10.253, 1.352, 8.955], [2.162, 10.231, 9.937], [3.885, 5.567, 11.788], [2.72, 5.62, 6.474], [3.922, 2.116, 12.906], [6.515, 5.57, 12.024], [5.924, 1.727, 9.426], [3.852, 8.608, 18.524], [0.077, 5.523, 12.676], [7.583, 8.795, 6.195], [6.082, 9.27, 6.66], [4.967, 2.747, 10.311], [1.591, 9.436, 14.59], [9.149, 7.754, 9.768], [2.229, 6.995, 5.71], [8.493, 0.971, 10.916], [9.071, 9.065, 6.851], [2.196, 9.582, 5.425], [3.143, 0.898, 12.263], [1.453, 8.596, 7.75], [3.56, 4.339, 5.807], [7.852, 7.896, 10.629], [3.37, 10.364, 7.636], [10.493, 8.219, 10.662], [4.518, 7.212, 8.533], [3.714, 2.834, 6.494], [8.488, 1.15, 13.645], [6.927, 3.16, 14.545], [8.211, 0.249, 12.345], [7.223, 3.162, 16.115], [3.481, 2.373, 10.032], [9.621, 2.024, 10.392], [4.501, 1.722, 14.372], [3.457, 1.497, 5.564], [0.361, 9.538, 22.375], [3.865, 1.764, 22.584], [4.25, 6.195, 19.499], [9.914, 0.01, 18.415], [7.597, 3.179, 18.848], [7.364, 0.292, 23.964], [5.634, 3.474, 20.603], [7.359, 9.537, 22.377], [5.932, 10.327, 15.56], [3.837, 3.399, 18.657], [1.876, 5.534, 19.988], [5.611, 6.698, 24.395], [7.562, 4.489, 20.339], [3.863, 0.29, 23.963], [8.97, 1.566, 19.274], [7.434, 9.57, 20.26], [2.446, 7.128, 18.83], [2.112, 8.129, 22.86], [9.112, 2.882, 22.88], [9.11, 4.256, 24.349], [2.113, 1.442, 24.399], [9.005, 6.977, 18.96], [5.612, 8.128, 22.86], [0.307, 9.561, 20.071], [9.904, 3.707, 17.106], [5.638, 2.254, 18.839], [3.973, 0.187, 15.671], [3.68, 4.504, 20.292], [3.731, 9.661, 20.23], [7.361, 5.548, 23.974], [3.861, 5.549, 23.974], [5.625, 8.653, 20.664], [9.111, 6.697, 24.395], [5.61, 9.503, 24.327], [7.53, 8.509, 18.602], [2.11, 4.256, 24.348], [5.613, 2.88, 22.88], [4.476, 0.944, 19.796], [9.303, 5.594, 20.518], [2.083, 3.1, 20.724], [0.361, 5.548, 23.973], [10.006, 7.045, 12.962], [3.86, 4.288, 22.395], [0.363, 0.292, 23.963], [9.14, 0.317, 20.772], [5.872, 6.713, 16.712], [7.144, 6.029, 19.234], [0.361, 4.29, 22.393], [5.612, 4.256, 24.348], [7.362, 4.29, 22.394], [2.15, 8.311, 20.711], [0.362, 1.766, 22.584], [9.115, 9.501, 24.328], [2.111, 6.698, 24.393], [1.923, 0.196, 19.878], [3.862, 7.012, 22.578], [0.361, 7.011, 22.576], [9.112, 8.127, 22.86], [0.424, 7.919, 18.748], [9.164, 3.047, 20.794], [2.114, 2.88, 22.88], [9.113, 1.44, 24.402], [7.362, 7.011, 22.577], [7.364, 1.766, 22.585], [0.193, 2.758, 18.681], [10.173, 5.328, 18.184], [0.35, 4.274, 20.204], [5.615, 1.441, 24.402], [2.113, 9.503, 24.328], [8.62, 7.083, 16.784], [9.06, 8.268, 20.666], [3.857, 9.537, 22.375], [7.161, 7.816, 12.786], [3.443, 3.687, 16.213], [8.532, 9.728, 16.523], [7.856, 4.656, 16.532], [5.707, 7.346, 18.72], [8.538, 2.222, 16.526], [1.591, 5.604, 13.313], [4.026, 7.047, 15.82], [6.644, 10.29, 12.452], [7.564, 4.647, 13.421], [3.493, 1.234, 17.202], [2.622, 1.771, 19.021], [9.183, 9.439, 12.6], [0.308, 8.926, 15.404], [6.497, 1.176, 14.14], [1.992, 1.424, 10.712], [3.002, 3.458, 13.174], [0.461, 6.588, 15.8], [0.242, 2.224, 13.875], [2.581, 6.393, 17.006], [0.813, 3.797, 15.857], [3.073, 8.784, 15.127], [4.683, 10.212, 10.752], [7.084, 0.712, 19.087]]}, "run_times": ["melt and quench of 2 cells with the learned potential PET-MAD, 64 runs (168 atoms): 3,238 to 5,884 s each on 4 vCPUs (AMD EPYC, Intel Xeon).", "r²SCAN relaxation, 128 runs (168 atoms): 125 to 979 s each on 16 vCPUs (AMD EPYC, Intel Xeon).", "HSE06 single point, 4 runs (168 atoms): 448 to 914 s each on 16 vCPUs (AMD EPYC, Intel Xeon)."]}